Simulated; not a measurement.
{"capacitor": "A film of tetragonal (P4mm) PbTiO₃ (001), 17 cation planes thick, ending in PbO, at the polar bulk's lattice, between Cu(001) electrodes", "model": "It's a periodic stack at 0 K, which starts as one domain with abrupt, coherent interfaces, though the search may move their outermost anions. One slab of the electrode joins the film's top to the next image's bottom, which shorts the capacitor. The cell's area is 15.0 Å², each plane has 1 of the film's cations, and the electrodes are strained onto it. All but three planes at each face of the film move sideways as one, so in its middle the octahedra can't tilt, nor the film polarise in its plane. Each electrode is centred on the fourfold axis of a simple perovskite's cell, and the stack is held to whatever symmetry it has.", "method": "Plane-wave PAW DFT in VASP 6.6.1 at 520 eV, with 9 irreducible k-points, Gaussian smearing of 0.15 eV and no spin. For each face the learned potential PET-MAD proposed structures, from the registries that keep a simple perovskite's fourfold axis, at one orientation of the electrode. Where it found several low ones, they were ranked by three DFT steps each, in a film of 9 cation planes whose middle was held as in the bulk. The whole stack's atoms and its third cell vector were then relaxed in r²SCAN+rVV10, with PET-MAD proposing the steps. Every other method is a single point on that structure. A barrier is the distance from the Fermi level to the film's band edge, extrapolated to its outermost cations along the straight line of the electrostatic potential at its middle's atoms, whose slope is the field. In a polar (001) fluorite that line is fitted with a tail from each face, which falls to 31% a plane, so its field is the one that the middle would have without the faces' distortions. r²SCAN+rVV10's edges are those of a crystal that repeats the film's middle, on a Γ-centred mesh and without spin–orbit coupling. Each other method's edges are those, moved by its difference from r²SCAN+rVV10 in the bulk. r²SCAN+rVV10, PBEsol, LDA and RPBE, whose gaps are too small, are each self-consistent in the whole stack. The values with HSE06's edges keep r²SCAN+rVV10's potential and Fermi level in the stack. HSE06's shift of the bulk's edges is calculated with the PAW file Pb_d, and everything else with Pb_d_GW. The polarisation is the Berry phase of the crystal that repeats the middle, and the displacement field adds the electrons' response to the film's field, by PBEsol's optical permittivity. A layer's offset is null where it lacks a fifth or more of the bulk's anions. A contact is a pair within 1.2 times the sum of its covalent radii, and isn't a bond where anions lie between two metals.", "known_errors": "These ideal interfaces miss our marks against measured ones, which are rough, oxidised and full of defects. Our 52 barriers with HSE06's edges are a mean of 0.6 eV (28%) off, counting three that we couldn't calculate as wholly wrong, and their changes between electrodes 0.47 eV (94%), with 71% of signs right. In GaN the Fermi level always came out too near the valence band, by up to 1.2 eV. In our own tests, HSE06 in the whole stack differed from its edges alone by a mean of 0.15 eV, and by up to 0.7 (25%). An electrode twice as thick moved two stacks' barriers by up to 0.07 eV (3%), and Quantum ESPRESSO matched VASP's PBEsol barriers to a mean of 0.01 eV (under 1%). The barriers' changes on switching also miss our mark. Eight are a mean of 0.7 eV (130%) from measured ones, which is worse than guessing no change. SrRuO₃'s screening length on BaTiO₃ is 2.1 and 3.4 times two measured ones. An electrode twice as thick moved two stacks' changes by 0.05 eV (14 and 10%). Faces of nearly the same energy can have very different barriers, and the search can miss a lower one. Between HfO₂, Hf₀.₅Zr₀.₅O₂ and ZrO₂ on one electrode, beyond the usual shift between those films, 30% of the barriers differed by over 0.25 eV (14% of their mean), and the worst by 2.5 eV, which can reverse the change on switching. So such a difference may come from the face that was found, and not from the film or electrode.", "numerical_checks": "The relaxation took 6 DFT points, and left a largest force of 0.021 eV/Å. A single point with spin ended with no moment over 0.05 µB. A finer k-mesh moves PBEsol's barriers by up to 0.068 eV (4.0% of its gap), and the voltage across the film from -1.021 to -1.076 V (by 5%).", "doubts": ["The electrode is strained by up to 8.7%.", "Some of these results are doubtful; see the notes after them."], "the_film's_bulk": {"lattice": "stress-free", "atoms_in_its_cell": 5, "that_cell's_r²SCAN+rVV10_edges_A": [3.879, 3.879, 4.179], "angles_deg": [90.0, 90.0, 90.0], "gaps_eV": {"r²SCAN+rVV10": 2.04, "PBEsol": 1.7, "LDA": 1.64, "RPBE": 1.78, "TASK": 2.55, "HSE06": 2.94}, "the_polar_phase's_r²SCAN+rVV10_polarisation_across_the_film_uC_per_cm2": 91.8, "its_PBEsol_optical_permittivity": 6.77}, "the_electrodes": {"crystal": "fcc Cu", "face": "Cu(001)", "r²SCAN+rVV10_bulk_a_b_c_A": [3.569, 3.569, 3.569], "principal_strains_to_fit_the_film_percent": [8.7, 8.7], "atomic_planes": 6, "atoms_in_its_first_plane": {"Cu": 2}}, "on_switching": {"about": "The downward state is the upward one inverted. Each electrode keeps one registry in both polarities, but its bonding can change. The effective screening length is ε₀ times the barrier's change over the displacement field's, and is negative where that bonding outweighs the imperfect screening.", "either_electrode": {"electron_barrier_with_the_polarisation_pointing_away_less_towards_it_eV": {"r²SCAN+rVV10": 1.08, "PBEsol": 1.02, "LDA": 1.04, "RPBE": 1.05, "the_methods_agree_in_sign": "yes", "PBEsol_on_a_finer_k-mesh": 1.08}, "r²SCAN+rVV10_effective_screening_length_A": 0.064}}, "polarised_upwards": {"outcome": "It stays polar, with 84% of the bulk's polarisation across its middle.", "between_the_outermost_cation_planes_A": 32.76, "barriers_at_the_bottom_and_top_eV": {"HSE06's edges on r²SCAN+rVV10's line-up": {"for_electrons": [1.85, 0.77], "for_holes": [1.05, 2.14]}, "r²SCAN+rVV10": {"for_electrons": [1.33, 0.24], "for_holes": [0.68, 1.76]}, "PBEsol": {"for_electrons": [1.15, 0.13], "for_holes": [0.51, 1.53]}, "LDA": {"for_electrons": [1.11, 0.06], "for_holes": [0.49, 1.54]}, "RPBE": {"for_electrons": [1.19, 0.14], "for_holes": [0.55, 1.6]}, "PBEsol_on_a_finer_k-mesh": {"for_electrons": [1.14, 0.06], "for_holes": [0.52, 1.59]}}, "upward_field_in_the_film_MV_per_cm": {"r²SCAN+rVV10": -3.3, "PBEsol": -3.1, "LDA": -3.2, "RPBE": -3.2}, "r²SCAN+rVV10_in_the_middle": {"upward_polarisation_of_its_structure_at_no_field_uC_per_cm2": 77.3, "upward_displacement_field_uC_per_cm2": 75.4, "strain_across_the_film_percent": -1.7}, "r²SCAN+rVV10_cation_planes_from_the_bottom": {"height_A": [0.0, 1.81, 4.01, 5.94, 8.11, 10.05, 12.22, 14.16, 16.32, 18.27, 20.43, 22.38, 24.54, 26.49, 28.65, 30.6, 32.76], "cations'_offset_above_their_layer's_anions_A": [0.41, 0.23, 0.39, 0.28, 0.37, 0.28, 0.37, 0.28, 0.37, 0.28, 0.37, 0.28, 0.37, 0.28, 0.37, 0.29, 0.34], "that_offset_in_the_bulk_A": [0.47, 0.34, 0.47, 0.34, 0.47, 0.34, 0.47, 0.34, 0.47, 0.34, 0.47, 0.34, 0.47, 0.34, 0.47, 0.34, 0.47], "states_at_the_Fermi_level_per_eV_and_cation": [0.057, 0.021, 0.0017, 0.0008, 3.4e-05, 3.7e-05, 9.8e-07, 1.8e-06, 2e-07, 3.6e-06, 3.4e-06, 9.6e-05, 0.00014, 0.0022, 0.0075, 0.043, 0.27], "cations'_mean_Bader_charge_e": [1.36, 2.31, 1.43, 2.31, 1.43, 2.31, 1.43, 2.31, 1.43, 2.31, 1.43, 2.31, 1.43, 2.31, 1.43, 2.3, 1.05]}, "r²SCAN+rVV10_interfaces": {"bottom": {"outermost_cations_to_the_electrode's_first_plane_A": 2.44, "that_plane's_buckling_A": 0.32, "outermost_non-metals'_heights_beyond_those_cations_A": {"O": [0.41]}, "contacts_from_the_film_to_the_electrode": [{"pair": "O–Cu", "per_nm2": 6.6, "shortest_and_mean_A": [1.87, 1.87]}, {"pair": "Pb–Cu", "per_nm2": 6.6, "shortest_and_mean_A": [2.6, 2.6]}], "Bader_charge_of_the_electrode's_nearer_half_e_per_nm2": 2.07, "outermost_non-metals'_mean_Bader_charges_e": {"O": -1.22}, "search": "PET-MAD relaxed 4 structures, and DFT tried 2. In J/m² over the chosen one, as the mean of both polarities, they had 0.00, 0.12 in r²SCAN+rVV10, roughly, and 0.00, 0.09 on PET-MAD."}, "top": {"outermost_cations_to_the_electrode's_first_plane_A": 2.47, "that_plane's_buckling_A": 0.2, "outermost_non-metals'_heights_beyond_those_cations_A": {"O": [-0.34]}, "contacts_from_the_film_to_the_electrode": [{"pair": "Pb–Cu", "per_nm2": 6.6, "shortest_and_mean_A": [2.57, 2.57]}], "Bader_charge_of_the_electrode's_nearer_half_e_per_nm2": -0.75, "outermost_non-metals'_mean_Bader_charges_e": {"O": -1.19}, "search": "PET-MAD relaxed 4 structures, and DFT tried 2. In J/m² over the chosen one, as the mean of both polarities, they had 0.00, 0.12 in r²SCAN+rVV10, roughly, and 0.00, 0.09 on PET-MAD."}}, "r²SCAN+rVV10_structure": {"formula": "Pb9O25Ti8Cu12", "cell_A": [[3.879, 0.0, 0.0], [0.0, 3.879, 0.0], [0.0, 1.939, 45.373]], "atoms_x_y_z_A": "Cu 1.94 1.94 -5.54; Cu 0.00 0.00 -5.53; Cu 1.94 0.00 -4.00; Cu 0.00 1.94 -4.00; Cu 0.00 0.00 -2.60; Cu 1.94 1.94 -2.28; O 1.94 1.94 -0.41; Pb 0.00 0.00 0.00; O 1.94 0.00 1.58; O 0.00 1.94 1.58; Ti 1.94 1.94 1.81; O 1.94 1.94 3.62; Pb 0.00 0.00 4.01; O 1.94 0.00 5.66; O 0.00 1.94 5.66; Ti 1.94 1.94 5.94; O 1.94 1.94 7.74; Pb 0.00 0.00 8.11; O 1.94 0.00 9.77; O 0.00 1.94 9.77; Ti 1.94 1.94 10.05; O 1.94 1.94 11.85; Pb 0.00 0.00 12.22; O 1.94 0.00 13.87; O 0.00 1.94 13.87; Ti 1.94 1.94 14.16; O 1.94 1.94 15.96; Pb 0.00 0.00 16.32; O 1.94 0.00 17.98; O 0.00 1.94 17.98; Ti 1.94 1.94 18.27; O 1.94 1.94 20.06; Pb 0.00 0.00 20.43; O 1.94 0.00 22.09; O 0.00 1.94 22.09; Ti 1.94 1.94 22.38; O 1.94 1.94 24.17; Pb 0.00 0.00 24.54; O 1.94 0.00 26.20; O 0.00 1.94 26.20; Ti 1.94 1.94 26.49; O 1.94 1.94 28.28; Pb 0.00 0.00 28.65; O 1.94 0.00 30.31; O 0.00 1.94 30.31; Ti 1.94 1.94 30.60; O 1.94 1.94 32.41; Pb 0.00 0.00 32.76; Cu 1.94 1.94 35.13; Cu 0.00 0.00 35.33; Cu 1.94 0.00 36.75; Cu 0.00 1.94 36.76; Cu 1.94 1.94 38.31; Cu 0.00 0.00 38.31"}}, "notes_on_the_results": {"doubts": ["In this stack, in r²SCAN+rVV10 a band edge at a face is within 0.3 eV of the Fermi level or past it, so carriers may spill into the film and screen it more than they would with the true gap."]}, "run_times": ["r²SCAN+rVV10 relaxation of the film's bulk crystal in VASP (5 atoms): 538 s on 32 vCPUs (AMD EPYC).", "r²SCAN+rVV10, PBEsol, LDA, RPBE, TASK band edges of the film's bulk crystal in VASP (5 atoms): 48 s on 32 vCPUs (AMD EPYC).", "r²SCAN+rVV10, HSE06 band edges of the film's bulk crystal in VASP (5 atoms): 689 s on 32 vCPUs (AMD EPYC).", "r²SCAN+rVV10 Berry phases and PBEsol optical permittivity of the film's bulk crystal in VASP (5 atoms): 880 s on 32 vCPUs (AMD EPYC).", "r²SCAN+rVV10 relaxation of an electrode's bulk crystal in VASP (4 atoms): 247 s on 16 vCPUs (AMD EPYC).", "search for an interface's structure with the learned potential PET-MAD, 2 runs (29 atoms): 31 s each on 8 vCPUs (Intel Xeon).", "first relaxation of a capacitor with the learned potential PET-MAD, 3 runs (34 to 54 atoms): 12 to 18 s each on 8 vCPUs (AMD EPYC, Intel Xeon).", "r²SCAN+rVV10 relaxation of a capacitor in VASP, with steps from PET-MAD, 3 runs (34 to 54 atoms): 745 to 3,337 s each on 32 vCPUs (AMD EPYC, Intel Xeon).", "r²SCAN+rVV10 single point of a capacitor in VASP, with Bader charges by critic2 (54 atoms): 553 s on 32 vCPUs (AMD EPYC).", "PBEsol, LDA, RPBE single points of a capacitor in VASP (54 atoms): 890 s on 32 vCPUs (Intel Xeon).", "PBEsol single point of a capacitor in VASP (54 atoms): 639 s on 32 vCPUs (Intel Xeon).", "r²SCAN+rVV10 single point of a capacitor with spin in VASP (54 atoms): 1,121 s on 32 vCPUs (AMD EPYC).", "single points of a capacitor in VASP, with no result: 1,189 s on 32 vCPUs (AMD EPYC).", "r²SCAN+rVV10 band edges and Berry phase of a crystal that repeats the film's middle in VASP (5 atoms): 165 s on 32 vCPUs (AMD EPYC)."]}